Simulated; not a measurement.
{"formula": "LiScVO4", "space_group": "Imma", "property": "band gap", "method": {"name": "HSE06, without phonons or spin–orbit coupling", "program": "dft", "known_error": "In our tests on seven magnetic oxides of Ti or V, HSE06's gap was 0.9 to 2.2 eV wider than the measured one."}, "notes": ["Whether the gap is direct is judged in the zone of the magnetic cell, which is twice as large as the crystal's primitive cell and folds its bands.", "Excitations within a partly filled d shell can absorb light far below this gap.", "The remaining notes are on the crystal's structure and ground state.", "r²SCAN+U can choose the wrong magnetic order, or give one to a crystal that really has none.", "A U can give moments to a compound with one d electron that really has none, as it does the metal SrVO₃, and VO₂, whose ions really pair."], "structure": {"cell": {"a": 5.889, "b": 6.236, "c": 8.396}, "sites": [["Li", "4e", 0, 0.25, 0.6194], ["Sc", "4a", 0, 0, 0], ["V", "4c", 0.25, 0.25, 0.25], ["O", "8h", 0, 0.0349, 0.2456], ["O", "8i", 0.2356, 0.25, 0.0264]], "relaxed_in": "r²SCAN+U (U = 1 eV on V)", "starting_structure": "a calculated one from the Materials Project"}, "values": {"band_gap_eV": 2.62, "gap_type": "indirect", "least_direct_gap_eV": 3.03, "sizes_of_the_largest_moments_within_atomic_spheres_μB": {"V": 0.78}}, "ground_state": {"method": "r²SCAN+U", "program": "dft", "energy_above_hull_meV_per_atom": 68, "band_gap_eV": 1.09, "magnetic_order": "antiferromagnetic"}, "run_times": {"this_property": ["HSE06 single point with band energies (28 atoms, 24 k-points, bands at 3 k-points, spin-polarised): 68 s on 16 vCPUs (AMD EPYC)."]}}